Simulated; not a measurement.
{"molecule": "RhMeCl2", "what": "The cross section and rate for the ionisation of dichloro(methyl)rhodium by electrons, with its polarisability, in the gas", "formula": "CH3Cl2Rh", "ligands": {"Me": "methyl"}, "about": "Each species is calculated as one molecule in vacuum, in its lowest form found. Molecules are chosen to fill series, and some have never been made.", "series": ["The ions of MMeCl2, in the gas", "The ions of RhCl2X, in the gas", "The ions of RhMe₃₋ₙClₙ, in the gas", "The ions of RhMeClₙ, in the gas"], "method": {"structure": "The lowest form found of the neutral, a triplet, from starts that the learned potential OrbMol-v2 proposed. It was relaxed in ωB97X-D3(BJ), in PySCF.", "cross_section": "The binary-encounter-Bethe (BEB) model of Kim and Rudd (Phys. Rev. A 50, 3954), a formula with no fitted constant, on the binding and kinetic energies of Hartree–Fock orbitals from PySCF 2.15.1. Those are in def2-TZVP. The level with the largest share (63%) of the orbital that ωB97X-D3(BJ)'s ion lacks is moved to ωB97M-V's vertical ionisation energy, as is any that lies above that, and the others keep Hartree–Fock's energies, which are often too deep. The rates depend strongly on those levels, so they're rougher than the peak. It's the total over all the ions that a collision gives, but leaves out excitation followed by autoionisation. Orbitals of like energies are listed together. Atoms beyond Ne have that basis uncontracted, and SBKJC core potentials, after Huo and Kim (Chem. Phys. Lett. 319, 576). Ionisation from those cores is left out.", "on_G₀W₀'s_levels": "The same sum, on ωB97X-D3(BJ)'s orbitals in that basis, with their binding energies from PySCF's G₀W₀ (density-fitted, by analytic continuation), and with no level moved. Each estimates a band of the photoelectron spectrum, without spin–orbit coupling, though beyond about 20 eV a real band often breaks up into satellites. Levels that DFT puts deeper than 40 eV only keep DFT's energies, and are marked so. A level's make-up is Löwdin's, in the free atoms' orbitals. Each spin has levels of its own, which only roughly stand for the ion's multiplets.", "dipole_and_polarisability": "ωB97M-V without its VV10 term, in PySCF, with all electrons in x2c-TZVPPall and diffuse functions. The polarisability is the electronic part alone, from the dipole in small static fields."}, "checks_against_measurements": ["On 1 measured peak cross section of a transition metal's compound, BEB on Hartree–Fock's levels is off by 0.30 Å² (2.0%), but that is too few to judge. BEB on G₀W₀'s levels is off by 9.7%.", "The rates, and the cross sections away from the peak, aren't checked.", "On 23 measured first photoelectron bands of transition metals' compounds (mostly closed shells), G₀W₀ is off by a mean of 0.25 eV (2.6%) and at most 0.7 eV, which passes the limit of 5% that was set beforehand. Their deeper levels aren't checked.", "On 16 measured polarisabilities (of hydrides, halides, three metallocenes and OsO4), ωB97M-V is off by a mean of 0.31 Å³ (3.6%), which passes the limit of 6% that was set beforehand, as do its trends. It had no case like this one, so this counts as unchecked."], "doubts": ["Some of these results are doubtful; see the notes after them."], "vertical_ionisation_energy_eV": {"ωB97M-V": 9.77, "PBE0-D3(BJ)": 9.47, "r²SCAN-D4": 9.25, "B2GP-PLYP-D3(BJ)": 9.47, "CCSD(T)": 9.63}, "Hartree–Fock_orbitals_[binding_eV,kinetic_eV,electrons]": [[11.2, 39.4, 1, "moved to the ionisation energy"], [11.5, 33.6, 2], [11.8, 34.1, 1], [12.1, 23.0, 2], [12.1, 33.9, 1], [12.5, 23.7, 2], [12.5, 27.0, 2], [13.9, 35.5, 1], [14.5, 41.9, 1], [14.6, 61.9, 1], [15.3, 61.8, 1], [15.5, 43.7, 1], [15.8, 51.5, 1], [16.6, 66.3, 1], [17.4, 55.7, 2], [17.5, 31.6, 2], [18.0, 58.6, 1], [18.5, 55.2, 1], [26.2, 34.7, 1], [27.4, 36.0, 1], [28.6, 15.6, 3], [29.1, 15.9, 1], [64.9, 65.5, 3], [70.5, 65.3, 3], [103.0, 43.6, 1], [107.6, 43.3, 1], [307.3, 435.9, 2]], "BEB_cross_section_Å²": {"10 eV": 0.0134, "12 eV": 0.194, "15 eV": 1.68, "20 eV": 4.65, "30 eV": 8.89, "50 eV": 12.5, "70 eV": 13.3, "100 eV": 13.0, "200 eV": 10.4, "500 eV": 6.2, "1000 eV": 3.78}, "its_peak": {"eV": 76, "Å²": 13.3}, "BEB_rate_coefficient_for_Maxwellian_electrons_m³_per_s": {"kT = 2 eV": {"value": 2.3e-16, "with_the_methods'_highest_and_lowest_ionisation_energies": [2.3e-16, 2.6e-16]}, "kT = 3 eV": {"value": 2.2e-15, "with_the_methods'_highest_and_lowest_ionisation_energies": [2.2e-15, 2.3e-15]}, "kT = 5 eV": {"value": 1.6e-14, "with_the_methods'_highest_and_lowest_ionisation_energies": [1.6e-14, 1.7e-14]}, "kT = 10 eV": {"value": 8.9e-14, "with_the_methods'_highest_and_lowest_ionisation_energies": [8.9e-14, 9e-14]}}, "on_G₀W₀'s_levels": {"G₀W₀_levels_[binding_eV,kinetic_eV,electrons,make-up]": [[9.8, 52.4, 1, "50% Rh 4d, 35% Cl 3p"], [10.4, 46.3, 2, "70% Cl 3p, 29% Rh 4d"], [10.5, 56.1, 1, "56% Rh 4d, 37% Cl 3p"], [10.8, 48.7, 1, "43% Rh 4d, 26% Cl 3p"], [11.3, 31.7, 1, "79% Cl 3p"], [11.5, 23.5, 1, "95% Cl 3p"], [11.5, 48.3, 1, "51% Cl 3p, 41% Rh 4d"], [11.9, 27.7, 2, "90% Cl 3p"], [12.0, 23.3, 1, "96% Cl 3p"], [12.0, 48.0, 1, "48% Cl 3p, 46% Rh 4d"], [12.3, 35.9, 2, "55% Cl 3p, 30% Rh 4d"], [12.4, 48.8, 1, "46% Rh 4d, 29% C 2p"], [12.9, 56.2, 1, "60% Rh 4d, 25% C 2p"], [13.6, 49.2, 1, "45% Rh 4d, 21% Cl 3p"], [13.7, 56.8, 1, "72% Rh 4d, 27% Cl 3p"], [14.3, 38.5, 1, "58% Cl 3p, 34% Rh 4d"], [14.8, 42.2, 1, "50% Cl 3p, 40% Rh 4d"], [15.5, 29.5, 3, "53% C 2p, 31% H 1s"], [15.7, 37.6, 1, "37% C 2p, 32% Rh 4d"], [23.2, 36.1, 2, "54% C 2s, 39% H 1s"], [24.5, 15.8, 3, "94% Cl 3s"], [24.9, 15.8, 1, "85% Cl 3s"], [58.1, 65.6, 3, "99% Rh 4p", "DFT's"], [59.5, 65.6, 2, "100% Rh 4p", "DFT's"], [60.6, 65.6, 1, "99% Rh 4p", "DFT's"], [92.4, 44.0, 2, "98% Rh 4s", "DFT's"], [280.9, 435.5, 2, "99% C 1s", "DFT's"]], "BEB_cross_section_Å²": {"10 eV": 0.0103, "12 eV": 0.469, "15 eV": 2.55, "20 eV": 6.26, "30 eV": 11.2, "50 eV": 15.0, "70 eV": 15.8, "100 eV": 15.3, "200 eV": 12.2, "500 eV": 7.17, "1000 eV": 4.35}, "its_peak": {"eV": 73, "Å²": 15.8}, "BEB_rate_coefficient_for_Maxwellian_electrons_m³_per_s": {"kT = 2 eV": 3.7e-16, "kT = 3 eV": 3.3e-15, "kT = 5 eV": 2.2e-14, "kT = 10 eV": 1.1e-13}, "agreement": "Its first level, at 9.79 eV, is within 1% of ωB97M-V's vertical ionisation energy without its spin–orbit shift. Its peak is 19% above that on Hartree–Fock's levels, and its rate at kT = 3 eV is 46% above theirs."}, "in_ωB97M-V": {"dipole_moment_D": 1.48, "mean_polarisability_Å³": 12.5}, "atoms_in_ωB97X-D3(BJ)_Å": "Rh 0.000 0.000 0.000; C 1.567 -1.252 0.081; H 2.408 -0.633 0.393; H 1.682 -1.624 -0.936; H 1.356 -2.047 0.789; Cl -1.219 -1.111 1.469; Cl 0.826 1.408 -1.484", "notes_on_the_results": {"doubts": ["The methods disagree on the spin of RhMeCl2: the singlet is lower in B2GP-PLYP-D3(BJ), by up to 0.07 eV. The relaxed RhMeCl2 is taken as the triplet in every method."]}, "run_times": ["ωB97X-D3(BJ) relaxations of a neutral species, with its vibrations, and its single points in four functionals and with spin–orbit coupling, and its ions at that structure, its Hartree–Fock orbitals and its dipole in small fields, in PySCF (7 atoms): 2,050 s on 4 vCPUs (AMD EPYC).", "ωB97X-D3(BJ) single points of a neutral and its cation, with the neutral's Hartree–Fock orbitals and G0W0 levels, in PySCF (7 atoms): 56 s on 4 vCPUs (AMD EPYC)."]}